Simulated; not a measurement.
{"formula": "Ba4Bi3", "space_group": "I-43d", "property": "optical response and colour of a metal", "method": {"name": "r²SCAN+rVV10", "program": "dft", "known_error": "In our tests on 21 metals, its reflectance near 633 nm missed the measured one by 4 percentage points in the median, but by 19 to 28 in copper, TiN and AuAl₂, and in an earlier test by 38 in VN."}, "notes": ["The spectrum is that of independent particles, without local fields or spin–orbit coupling. The free electrons' damping isn't calculated, but taken as 0.1 eV. The transitions between bands are smeared by 0.1 eV, and their lifetimes, which would smooth peaks and dips, are left out.", "A reflectance is a flat surface's at normal incidence, and the colour is that of its mirror reflection in daylight. They and ε are means over polarisations. The film is free-standing and has that mean ε, and the sunlight is AM1.5G. The sphere is far smaller than the wavelength, and a value for a range is a mean over photon energy.", "The lowest plasmon is taken as the first energy at which ε₁ rises through zero with an ε₂ under 2, or under 5 if that zero is sharp. The strongest peak of energy loss can lie far higher. Over 8 eV ε₁ often grazes zero, so the plasmon can be many eV wide, and another zero could have counted. Its energy hasn't been tested against measurement.", "The remaining notes are on the crystal's structure and ground state.", "A real form can lie above another if it is made at high pressure or temperature. DFT can also misrank two forms, as r²SCAN puts rutile above anatase, and hcp Co above bcc."], "caution": "The crystal's structure or ground state is in some doubt; see the notes after the results.", "structure": {"cell": {"a": 10.593}, "sites": [["Ba", "16c", 0.0734, 0.0734, 0.0734], ["Bi", "12a", 0.375, 0, 0.25]], "relaxed_in": "r²SCAN+rVV10", "starting_structure": "a measured one from the Crystallography Open Database"}, "values": {"unscreened_plasma_energy_of_free_electrons_eV": 1.5, "lowest_plasmon_eV": 9.2, "interband_onset_eV": null, "reflectance_percent": {"450 nm": 32, "550 nm": 34, "633 nm": 38, "650 nm": 36}, "permittivity_at_633_nm": {"ε1": 13, "ε2": 8.7}, "interband_ε2": {"0.5 eV": 21, "0.75 eV": 13, "1 eV": 5.5, "1.25 eV": 1.9, "1.5 eV": 0.53, "2 eV": 10, "3 eV": 7.0, "5 eV": 8.1}, "colour_CIELAB": {"L*": 66, "a*": 3, "b*": 4, "C*": 5}, "sunlight_absorbed_by_an_opaque_piece_percent": 69, "daylight_through_a_10_nm_film_percent": 42, "absorption_of_a_small_sphere_in_water_um2_per_um3": {"400 to 700 nm": 12, "700 to 1350 nm": 6.1}, "mean_interband_ε2_from_800_to_2500_nm": 6.7}, "ground_state": {"method": "r²SCAN+rVV10", "program": "dft", "energy_above_hull_meV_per_atom": 22, "magnetic_order": "none"}, "notes_on_the_results": {"notes": ["The mean ε₁ first rises through zero at 1.04 eV, but with an ε₂ of 5.0 that is too damped to count as a plasmon. With such a loss a zero counts only if its width is under a fifth of its energy, and this one's width is 0.66 eV. The lowest zero that is sharp, or has little loss, is the plasmon at 9.20 eV.", "Up to 8 eV, the mean ε₂ of the transitions between bands has local peaks of 9.9 at 2.1 eV and 12 at 4.0 eV. It is already over 1 at 0.3 eV, the lowest energy that is looked at, so no onset is given. But it falls under 1 higher up. Counting only energies below 5 eV, it stays there longest from 1.37 eV, and that stretch ends at 1.70 eV. A clear window, in which it stays under 1 just above the plasmon, is looked for only where the plasmon lies under 5 eV.", "Between 0.5 and 5 eV, a small sphere of it in water absorbs with its most prominent peak at 1.01 eV, where its cross-section for each volume is 15 μm² per μm³ and ε is −0.56 + 5.5i. By 5 eV that cross-section has risen further, to 64. The sphere's plasmon needs ε₁ near −3.5 and a small ε₂.", "The remaining notes are on the crystal's structure and ground state.", "The crystal lies 22 meV per atom above another structure of this formula, one built by analogy with a form of Ba₄P₃, in space group Pbam.", "Spin–orbit coupling takes the ground state's density of states at the Fermi level from 1.05 to 0.56 per eV per atom. So large a change may come from a sharp peak, and is then unreliable."]}, "run_times": {"this_property": ["r²SCAN+rVV10 single point with independent-particle optics (14 atoms, 5×5×5 k-mesh, 194 empty bands): 8.8 min on 16 vCPUs (AMD EPYC)."]}}